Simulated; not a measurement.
{"formula": "Gd3CuSnS7", "space_group": "P6_3", "property": "piezoelectric response", "method": {"name": "r²SCAN, from the Berry phases and stresses of strained cells, the Born charges and the vibrations at Γ, at 0 K, with those charges from Berry phases, and with the electronic permittivity in HSE06, in its magnetic order and averaged over that order's domains", "program": "dft", "known_error": "In our tests of r²SCAN on three crystals like wurtzite, d₃₃ was 2 to 20% from the measured one, and a soft crystal's coefficients, or those whose electrons' and atoms' parts largely cancel, can be much further off; none of those tests was on a magnet."}, "notes": ["Perturbation theory here doesn't take r²SCAN with spin, so the electronic permittivity, on which k² and g rest in part, is HSE06's. In our tests HSE06's electronic permittivity was 5% below the measured one in MnO, and 7 to 25% below PBEsol+U's in four oxides.", "The coefficients are the independent ones of one structural domain, in Voigt's notation, with x along a and y in the plane of a and b. e is for a held strain, and d for a free crystal. Both change sign in the inverted crystal.", "The values leave out spin–orbit coupling.", "The remaining notes are on the crystal's structure and ground state.", "The gap in r²SCAN is typically 20 to 30% too narrow, by our tests.", "r²SCAN can choose the wrong magnetic order, or give one to a crystal that really has none."], "caution": "The crystal's structure or ground state is in some doubt; see the notes after the results.", "structure": {"cell": {"a": 9.825, "c": 6.261}, "sites": [["Gd", "6c", 0.151, 0.3601, 0], ["Cu", "2a", 0, 0, 0.1086], ["Sn", "2b", "1/3", "2/3", 0.4331], ["S", "2b", "1/3", "2/3", 0.8132], ["S", "6c", 0.0836, 0.5622, 0.2573], ["S", "6c", 0.1133, 0.2588, 0.5777]], "relaxed_in": "r²SCAN", "starting_structure": "a calculated one from the Materials Project"}, "values": {"largest_longitudinal_e_C_per_m2": 1.0, "largest_longitudinal_d_pC_per_N": 27.3, "largest_shear_d_pC_per_N": 29.5, "size_of_hydrostatic_d_pC_per_N": 8.1, "largest_longitudinal_g_mV_m_per_N": 171, "largest_thickness_coupling_k2_percent": 9.8, "largest_shear_thickness_coupling_k2_percent": 9.7, "largest_clamped_film_e31f_C_per_m2": 0.81, "largest_harvesting_figure_GPa": 4.6, "e_C_per_m2": {"e14": 0.06, "e15": 0.17, "e31": 0.13, "e33": -1.0}, "d_pC_per_N": {"d14": 1.9, "d15": 5.3, "d31": 9.6, "d33": -27.3}, "elastic_constants_GPa": {"C11": 113, "C12": 38.3, "C13": 48.5, "C33": 70.7, "C44": 32.1}}, "ground_state": {"method": "r²SCAN", "program": "dft", "energy_above_hull_meV_per_atom": 0, "magnetic_order": "ferrimagnetic", "kind_of_order_is_decided_in_this_method": false}, "notes_on_the_results": {"notes": ["The longitudinal e is largest in size along c, at −1.00 C/m². Of that, +0.02 comes from the electrons with the atoms held, and −1.02 from the atoms' shifts, to which the vibration at 189 cm⁻¹ (75% S and 19% Gd, by kinetic energy) gives −0.96.", "A plate's most nearly longitudinal thickness vibration has a coupling k² of up to 9.8%, with the plate's normal along c. Along it, the static permittivity with the cell held is 14.6, and the stiffness against stretching is 71 GPa. A shear thickness vibration's k² is up to 9.7%, with the normal along any direction 31° from c. Its motion is along (x, y, z) = (0.76, −0.01, −0.65) if the normal lies between x and z, with an e of 0.55 C/m² in size and a stiffness at zero field of 21.3 GPa. The static permittivity along that normal is 14.8.", "In a film that its substrate holds in the plane, the transverse coefficient e₃₁,f, which is the charge on its faces for a stretch in the plane, is up to 0.81 C/m² in size, with the film's normal along c. With that normal, e₃₁,f is +0.81 C/m² for any stretch in the plane. Of the +0.81, −0.09 comes from the electrons with the atoms held, and +0.90 from the atoms' shifts, to which the vibration at 189 cm⁻¹ (75% S and 19% Gd, by kinetic energy) gives +0.54. The harvesting figure e₃₁,f²/ε is up to 4.6 GPa, with the normal along c, where the film's relative permittivity is 16.2.", "In size, the largest longitudinal d is 27.3 pC/N, along c. The largest voltage coefficient g of a plate with electrodes on its faces, which is d over the free crystal's permittivity, both along its normal, is 171 mV m/N, along c. The largest shear coefficient of any cut is 29.5 pC/N in size, with the field along any direction 34° from c, and the shear in a plane that contains the field. The hydrostatic coefficient, which is the polarisation that an equal pressure on all sides gives, is 8.1 pC/N in size. For a field along the polar axis, in whichever sense gives the larger result, the least of the three principal strain coefficients is −9.6 pC/N.", "For comparison, the crystal was relaxed again and calculated wholly in PBEsol. Its volume there is 5.0% smaller. Its gap on the k-mesh is then 1.23 eV. That gives a largest longitudinal e of 1.66 C/m² and d of 101 pC/N. That relaxation, and any run in PBEsol with phonons or Berry phases, count in this record's times, but not in its values.", "The remaining notes are on the crystal's structure and ground state.", "The magnetic order is undecided, since the lowest states are too close to rank with confidence."]}, "run_times": {"this_property": ["r²SCAN finite-difference Γ-point phonons with their ground state (24 atoms, 45 k-points, spin-polarised): 30 min on 16 vCPUs (AMD EPYC).", "r²SCAN single point with Berry-phase polarisation, 82 runs (24 atoms, spin-polarised): from 24 s (45 k-points) to 3.7 min (96 k-points) on 16 vCPUs, summing to 76 min.", "HSE06 single point (24 atoms, 12 k-points, spin-polarised): 70 s on 16 vCPUs (AMD EPYC).", "HSE06 DFPT permittivity and Born charges with their ground state (24 atoms, 12 k-points, further k-points of its own for the field's response, spin-polarised): 19 min on 32 vCPUs (Intel Xeon).", "PBEsol single point, 2 runs (24 atoms, spin-polarised): 22 s (36 k-points) and 30 s (96 k-points) on 16 vCPUs (AMD EPYC).", "PBEsol relaxation (24 atoms, 36 k-points, spin-polarised, 7 steps): 47 s on 16 vCPUs (AMD EPYC).", "PBEsol single point with band energies, 3 runs (24 atoms, 96 k-points, spin-polarised): from 42 s (bands at 33 k-points) to 83 s (bands at 74 k-points) on 16 vCPUs (AMD EPYC), summing to 3.0 min.", "PBEsol DFPT Γ-point phonons, permittivity and Born charges with their ground state (24 atoms, 48 k-points, further k-points of its own for the field's response, spin-polarised): 8.8 min on 16 vCPUs (AMD EPYC).", "PBEsol single point with Berry-phase polarisation, 9 runs (24 atoms, 96 k-points, spin-polarised): 35 to 99 s each on 16 vCPUs, summing to 8.2 min.", "Together these used 45 vCPU-hours."]}}